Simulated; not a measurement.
{"formula": "Ca2SnS4", "space_group": "Pnma", "property": "Seebeck coefficient against doping and temperature", "of": {"carriers": "holes"}, "method": {"name": "Boltzmann equation at a constant relaxation time, on r²SCAN's bands with spin–orbit coupling and without rVV10", "program": "The DFT code and BoltzTraP2 26.3.1", "known_error": "In our only tests with gaps over 1 eV in r²SCAN, on three oxides and TiCoSb, whose gaps reach 2.2 eV, it fell short of all 14 measured coefficients, typically by a third. Our checks add no k-points between the lines that a note describes, so a value can occasionally be off by several times what they show, above all where many bands cross near an edge, as in a supercell."}, "notes": ["Each mass is that of one parabolic band with as many holes and the same conductivity or Seebeck coefficient.", "The values without an axis are for grains of all orientations side by side.", "While one sign of carrier conducts, the coefficient depends on how the relaxation time changes with energy, and not on its length. The second set of values has scattering in proportion to the density of states, which in doped crystals missed measurements by more, nearly always falling short, and sometimes had the wrong sign.", "The highest power factor is sought among the dopings of 10¹⁷ to 10²¹ per cm³ that give the coefficient the carriers' own sign, and leave the Fermi level within 0.5 eV of the gap.", "Doping only moves the Fermi level in the static crystal's bands, which is crude at 10²¹ per cm³. Phonon drag and polarons are left out, and whether the crystal can be so doped or so heated isn't calculated.", "The remaining notes are on the crystal's structure and ground state.", "The gap in r²SCAN+rVV10 is typically 20 to 30% too narrow, by our tests."], "structure": {"cell": {"a": 13.862, "b": 8.155, "c": 6.542}, "sites": [["Ca", "4a", 0, 0, 0], ["Ca", "4c", 0.2284, 0.25, 0.4908], ["Sn", "4c", 0.4071, 0.25, 0.915], ["S", "4c", 0.0653, 0.25, 0.7393], ["S", "4c", 0.407, 0.25, 0.2766], ["S", "8d", 0.1695, 0.5212, 0.2485]], "relaxed_in": "r²SCAN+rVV10", "starting_structure": "a calculated one from the Materials Project"}, "values": {"net_doping_per_cm3": [1e+18, 1e+19, 1e+20, 1e+21], "seebeck_coefficient_microvolt_per_K": {"300 K": [556, 361, 193, 73], "600 K": [683, 485, 293, 125], "900 K": [741, 543, 346, 161]}, "seebeck_coefficient_with_scattering_by_density_of_states_microvolt_per_K": {"300 K": [454, 261, 102, 13], "600 K": [582, 384, 197, 51], "900 K": [654, 456, 261, 87]}, "seebeck_coefficient_by_axis_microvolt_per_K": {"a": {"300 K": [533, 339, 176, 50], "600 K": [659, 461, 270, null], "900 K": [723, 525, 329, null]}, "b": {"300 K": [582, 388, 214, 93], "600 K": [706, 508, 314, 136], "900 K": [751, 553, 355, 162]}, "c": {"300 K": [564, 368, 190, 68], "600 K": [682, 484, 292, 131], "900 K": [750, 552, 356, 177]}}, "conductivity_over_relaxation_time_1e18_per_ohm_m_s": {"300 K": [0.02, 0.2, 1.8, 14], "600 K": [0.015, 0.15, 1.5, 12], "900 K": [0.011, 0.11, 1.1, 9.2]}, "conductivity_over_relaxation_time_by_axis_1e18_per_ohm_m_s": {"a": {"300 K": [0.028, 0.27, 2.3, 15], "600 K": [0.018, 0.17, 1.7, null], "900 K": [0.012, 0.12, 1.1, null]}, "b": {"300 K": [0.02, 0.2, 2.0, 20], "600 K": [0.019, 0.19, 1.9, 17], "900 K": [0.015, 0.15, 1.5, 13]}, "c": {"300 K": [0.012, 0.11, 1.1, 7.7], "600 K": [0.0088, 0.087, 0.85, 6.6], "900 K": [0.0066, 0.066, 0.65, 5.5]}}, "fermi_level_below_the_valence_band_top_eV": {"300 K": [-0.1, -0.03, 0.04, 0.16], "600 K": [-0.27, -0.15, -0.02, 0.13], "900 K": [-0.48, -0.3, -0.12, 0.09]}, "conductivity_mass_in_electron_masses": {"300 K": [1.4, 1.4, 1.6, 2.0], "600 K": [1.9, 1.9, 1.9, 2.4], "900 K": [2.5, 2.5, 2.6, 3.1]}, "seebeck_mass_in_electron_masses": {"300 K": [1.6, 1.7, 1.9, 2.5], "600 K": [2.2, 2.2, 2.2, 2.4], "900 K": [2.3, 2.3, 2.3, 2.2]}, "highest_power_factor_over_relaxation_time_1e10_W_per_m_K2_s": {"300 K": 8.7, "600 K": 19, "900 K": 24}, "doping_at_that_power_factor_per_cm3": {"300 K": 4e+20, "600 K": 6e+20, "900 K": 8e+20}, "seebeck_coefficient_at_that_power_factor_microvolt_per_K": {"300 K": 112, "600 K": 161, "900 K": 181}, "gap_of_these_bands_eV": 2.79}, "ground_state": {"method": "r²SCAN+rVV10", "program": "dft", "energy_above_hull_meV_per_atom": 22, "magnetic_order": "none"}, "notes_on_the_results": {"notes": ["The bands have a gap of 2.79 eV, against a gap of 2.81 eV without spin–orbit coupling.", "The sums count the calculated bands' states within 1.2 eV of the band edges, with BoltzTraP2's limit on the Fermi function's argument (fd._FD_XMAX) set to 60. For the second set, our script finds the mean squared velocity at each energy in bins of 0.005 meV, on up to eight randomly shifted k-meshes.", "BoltzTraP2 interpolated the bands from 378 k-points that symmetry leaves distinct, and misses further points near the edges by about 2 meV. The crystal's lattice planes lie up to 13.9 Å apart, so each k-point near a band edge was put on a line of 16 across the zone, at right angles to those planes. As a check, the sums were repeated with lines of half as many, and with a Fourier series that is smoother from one line to the next, each time with other random shifts. That changes the given tables of Seebeck coefficients and conductivities by 5% or less, with a coefficient's size taken as at least 86 μV/K and at most 500. Any that it changes by over 5%, or doesn't give, is null, as is an axis's coefficient wherever its conductivity is. So is any mass or power factor that rests on one, or itself changes by over 10%, or whose best doping isn't settled."]}, "run_times": {"this_property": ["r²SCAN single point (28 atoms, 18 k-points): 49 s on 4 vCPUs (Intel Xeon).", "r²SCAN single point (28 atoms, 60 k-points): 13 s on 16 vCPUs (AMD EPYC).", "r²SCAN single point with band energies, 4 runs (28 atoms, 18 k-points): from 9 s (bands at 18 k-points) to 30 s (bands at 80 k-points) on 16 vCPUs (AMD EPYC), summing to 69 s.", "r²SCAN+SOC single point with band energies, 3 runs (28 atoms, 18 k-points): from 50 s (bands at 18 k-points) to 2.2 min (bands at 74 k-points) on 16 vCPUs (AMD EPYC), summing to 4.0 min.", "r²SCAN+SOC single point with band energies, 2 runs (28 atoms, 18 k-points, bands at 148 k-points): 5.5 to 5.7 min each on 16 vCPUs (Intel Xeon).", "BoltzTraP2, band interpolation and Boltzmann transport, 3 runs (28 atoms, 26 bands): from 13 s (204 irreducible k-points) to 19 s (378 irreducible k-points) on 4 vCPUs (AMD EPYC), summing to 45 s.", "Together these used 4.5 vCPU-hours."]}}